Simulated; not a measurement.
{"formula": "Ta13Sn3", "space_group": "Amm2", "property": "orbital make-up of the electronic states", "method": {"name": "r²SCAN, with Löwdin's projections of the states", "program": "our DFT code", "known_error": "In our tests on 61 crystals, our DFT code and VASP agreed within 0.05 eV on a centre and 1 point on a share nine times in ten, but another choice of orbitals often changes a share by 10 to 60% of itself, and typically moves a centre by 0.1 eV, or by 0.3 for an early metal's d and 0.7 for a metal's p."}, "notes": ["Our DFT code projects the states on free atoms' orbitals, made orthogonal by Löwdin's method, and our own script averages over energy, so counts and shares are approximate.", "A shell's centre is the mean energy of the middle 80% of its filled states, over all its element's atoms, and its marks are the means around their 10% and 90% points. Its count includes its share of the bonds, so a formally empty shell has one too.", "Energies are from the Fermi level, and states are counted down to −17 eV. A shell may have gaps between its marks, so its centre is a mean and needn't be a level. Weight in a distant band can pull a mark far out, and the centre too.", "Densities of states are of both spins, and are converged to about 5%, except beside narrow peaks and in dips. Those at the Fermi level are averaged over about 0.1 eV, so beside a steep edge they take in its tail.", "The rest of the states lies in shells that aren't named, such as most elements' outer s, or in no orbital, as between the atoms. Most metals' empty p shells aren't projected on, so their neighbours' counts and shares take in part of that weight.", "These states are calculated without spin–orbit coupling, which would split Sn 5p and Ta 5d."], "structure": {"cell": {"a": 6.906, "b": 9.202, "c": 9.404}, "sites": [["Ta", "2a", 0, 0, 0], ["Ta", "2a", 0, 0, 0.4897], ["Ta", "2b", 0.5, 0, 0.4943], ["Ta", "4c", 0.2445, 0, 0.2521], ["Ta", "4d", 0, 0.2449, 0.2518], ["Ta", "4e", 0.5, 0.2462, 0.2525], ["Ta", "8f", 0.2473, 0.2485, 0.4973], ["Sn", "2b", 0.5, 0, 0.0151], ["Sn", "4c", 0.2453, 0, 0.7382]], "relaxed_in": "r²SCAN", "starting_structure": "a calculated one from the Alexandria database"}, "values": {"filled_shells": {"Ta 5d": {"electrons_per_atom": 4.0, "centre_eV": -1.95, "lower_mark_eV": -4.3, "upper_mark_eV": -0.4}, "Sn 5s": {"electrons_per_atom": 1.3, "centre_eV": -8.48, "lower_mark_eV": -10.3, "upper_mark_eV": -3.8}, "Sn 5p": {"electrons_per_atom": 2.9, "centre_eV": -3.69, "lower_mark_eV": -6.7, "upper_mark_eV": -1.0}}, "states_at_the_fermi_level_per_eV_per_atom": 0.71, "mean_states_per_eV_per_atom_in_ranges_from_the_fermi_level": {"−1.5 to 0 eV": 1.04, "−0.3 to 0 eV": 0.89, "0 to 0.3 eV": 0.6, "0 to 1.5 eV": 0.58}, "shares_at_the_fermi_level_percent": {"Ta 5d": 84, "Sn 5p": 4, "Sn 5s": 1, "the rest": 11}, "states_at_the_fermi_level_per_eV_per_atom_of_its_element": {"Ta 5d": 0.73, "Sn 5s": 0.043, "Sn 5p": 0.16}}, "ground_state": {"method": "r²SCAN", "program": "our DFT code", "energy_above_hull_meV_per_atom": 93, "magnetic_order": "none"}, "notes_on_the_results": {"notes": ["Within 1.5 eV of the Fermi level the density of states, per eV and atom and averaged over about 0.1 eV, is highest (1.36) at the lower end of that range. Within 1.5 eV of the Fermi level it is lowest (0.42) at +1.25 eV.", "The remaining notes are on the crystal's structure and ground state.", "The crystal lies 93 meV per atom above another structure of this formula, one from our own calculations in space group Pmmm."]}, "run_times": {"this_property": ["Our DFT code, r²SCAN single point with density of states (16 atoms, 180 k-points, 10×10×10 k-mesh for the density of states): 92 s on 16 vCPUs (AMD EPYC)."]}}